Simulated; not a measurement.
{"formula": "BaS", "space_group": "Fm-3m", "property": "the elastic constants, and the bulk, shear and Young's moduli", "method": {"name": "small strains, starting from the crystal as relaxed in MS2", "program": "VASP 6.6.1", "run_in": "MS2", "as_run": ["VASP strained the relaxed crystal, in MS2."], "in_general": "The cell is strained slightly along each independent direction, its atoms are relaxed, and the elastic constants are read from the stresses, in the ground state's own method and magnetic order. The moduli are Hill's means for a dense polycrystal at 0 K. They say how a perfect crystal gives at first, and nothing of when it yields or breaks. Our DFT code, VASP or ABINIT gives the forces and stresses, and our own scripts fit the constants to them. Outside our DFT code they also relax the atoms, and they correct VASP's stress for its cutoff."}, "notes": ["VASP strained the relaxed crystal, in MS2."], "values": {"bulk_modulus_in_GPa": 45, "shear_modulus_in_GPa": 26, "Young's_modulus_in_GPa": 66}, "structure": {"cell": {"a": 6.404}, "sites": [["Ba", "4a", 0, 0, 0], ["S", "4b", 0.5, 0.5, 0.5]], "relaxed_in": "MS2", "starting_structure": "a measured one from the Crystallography Open Database"}, "notes_on_the_results": {"notes": ["Elastic constants in GPa (atoms relaxed under strains of about 1%): C₁₁ = 99.7, C₁₂ = 17.7, C₄₄ = 19.2.", "A polycrystal, by Hill's mean: bulk modulus 45.0 GPa, shear modulus 26.1 GPa, Young's modulus 65.7 GPa, Poisson's ratio 0.26."]}, "run_times": {"this_calculation": ["The learned potential PET-OMat, finite-difference Hessian to precondition DFT's relaxation, 2 runs (2 atoms): 1 s each on 4 vCPUs (AMD EPYC).", "VASP, MS2 relaxation in a fixed cell for the elastic constants, 2 runs (2 atoms, 7×7×7 k-mesh, 1 step): 33 to 34 s each on 4 vCPUs (AMD EPYC).", "Together these used 4.6 vCPU-minutes."]}}